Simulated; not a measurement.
{"formula": "Cs2HgCl4", "space_group": "Pnma", "property": "the elastic constants, and the bulk, shear and Young's moduli", "method": {"name": "small strains, starting from the crystal as relaxed in r²SCAN+rVV10", "program": "our DFT code", "run_in": "r²SCAN+rVV10", "as_run": ["Our DFT code strained the relaxed crystal, in r²SCAN+rVV10."], "by_quantity": ["elastic constant C₁₁, elastic constant C₁₂, elastic constant C₁₃, elastic constant C₃₃, elastic constant C₄₄, elastic constant C₆₆: r²SCAN+rVV10; from a calculation that gave no moduli"], "in_general": "The cell is strained slightly along each independent direction, its atoms are relaxed, and the elastic constants are read from the stresses, in the ground state's own method and magnetic order. The moduli are Hill's means for a dense polycrystal at 0 K. They say how a perfect crystal gives at first, and nothing of when it yields or breaks. Our DFT code, VASP or ABINIT gives the forces and stresses, and our own scripts fit the constants to them. Outside our DFT code they also relax the atoms, and they correct VASP's stress for its cutoff."}, "notes": ["Our DFT code strained the relaxed crystal, in r²SCAN+rVV10."], "caution": "Some of these results are doubtful; see the notes after them.", "values": {"bulk_modulus_in_GPa": null, "shear_modulus_in_GPa": null, "Young's_modulus_in_GPa": null}, "structure": {"cell": {"a": 9.87, "b": 7.431, "c": 13.136}, "sites": [["Cs", "4c", 0.0187, 0.25, 0.1714], ["Cs", "4c", 0.3848, 0.25, 0.9145], ["Hg", "4c", 0.2877, 0.25, 0.577], ["Cl", "4c", 0.0351, 0.25, 0.9024], ["Cl", "4c", 0.1778, 0.25, 0.4036], ["Cl", "8d", 0.1729, 0.517, 0.6545]], "relaxed_in": "r²SCAN+rVV10", "starting_structure": "a calculated one from the Materials Project"}, "notes_on_the_results": {"notes": ["Elastic constants in GPa (atoms relaxed under strains of about 1%, x along a and y in the plane of a and b): C₁₁ = 37.8, C₁₂ = 9.4, C₁₃ = 7.7, C₂₂ = 22.5, C₂₃ = 9.3, C₃₃ = 14.9, C₄₄ = 1.9, C₅₅ = 5.2, C₆₆ = 0.0.", "Hill's mean would give a bulk modulus of 13.4 GPa and a shear modulus of 2.3 GPa. Those may be far off, and don't count as results, since the strain ε₆ costs too little to tell whether the crystal is mechanically stable."]}, "run_times": {"this_calculation": ["Our DFT code, r²SCAN+rVV10 relaxation in a fixed cell for the elastic constants, 7 runs (28 atoms, 24 k-points): from 12 s (2 steps) to 39 s (5 steps) on 16 vCPUs, summing to 3.4 min."]}}